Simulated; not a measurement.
{"formula": "C4H4N2S2", "space_group": "P2_1/c", "property": "relaxed structure and formation energy", "method": {"name": "r²SCAN+rVV10", "program": "dft", "known_error": "On molecular and organic crystals with hydrogen in our tests, none with a Hubbard U, it put 14 formation energies 0.1 eV per atom below their measured enthalpies, and made volumes 5% too small, on average. Its competing phases and elements may have used any of our builds. Put on one zero, their energies agreed within 0.13 meV per atom in nine of ten, but about one magnetic run in fifty ended in another state."}, "notes": ["The hull is built from a list of measured and predicted phases of these elements, in the same method. Most of those were relaxed by a learned potential and then loosely by DFT, which in a few left the potential's cell as it was.", "The formation energy leaves out zero-point energy, which matters with so much hydrogen, and in our tests those of compounds rich in N–H bonds lay 0.06 to 0.19 eV per atom below their measured enthalpies.", "The cohesive energy is relative to free atoms, and not to free molecules.", "An organic compound can lie far above the hull and still keep, since its bonds change only over high barriers.", "The groups are judged by their atoms' distances, and leave out bonds to metals.", "A label such as C1 counts that element's sites, in the structure's order.", "The formation energy is relative to graphite, H₂ molecules, N₂ molecules and orthorhombic S₈.", "Our list of phases has no other structure of this formula, so none was compared.", "In a crystal of molecules, the gap in r²SCAN+rVV10 was typically 35 to 45% narrower than by G₀W₀ in our tests."], "values": {"formation_energy_eV_per_atom": -0.036, "energy_above_hull_meV_per_atom": 154, "cohesive_energy_eV_per_atom": 4.7, "band_gap_eV": 2.54, "gap_is_direct": false, "least_direct_gap_eV": 2.58, "density_g_per_cm3": 1.66, "volume_Å3_per_atom": 12.06, "magnetic_order": "none", "covalent_groups_of_non_metals_per_formula_unit": {"C4H4N2S2": 1}, "dimensions_of_bonding": 0, "is_polar": false, "nearest_neighbours_Å": {"H–N": 1.03, "C–H": 1.08, "C–N": 1.36, "C–S": 1.67}, "neighbours": {"C1": "1 N at 1.38 Å, 1 C at 1.42 Å (N–C–C 116°) and 1 S at 1.67 Å", "C2": "1 H at 1.08 Å and 2 C at 1.36 and 1.42 Å (C–C–C 119°)", "C3": "1 H at 1.08 Å, 1 N at 1.36 Å and 1 C at 1.36 Å (N–C–C 121°)", "C4": "2 N at 1.36 Å (115° apart) and 1 S at 1.68 Å", "H1 and H3": "1 C at 1.08 Å", "H2": "1 N at 1.03 Å, facing 1 S at 2.26 Å (N–H···S 165°)", "H4": "1 N at 1.03 Å, facing 1 S at 2.22 Å (N–H···S 165°)", "N1 and N2": "1 H at 1.03 Å and 2 C at 1.36 to 1.38 Å (C–N–C 123 to 126°)", "S1 and S2": "1 C at 1.67 to 1.68 Å"}, "lowest_mixture_of_other_formulas": [{"formula": "(NH4)2S5", "space_group": "P2_1/c", "share_of_atoms": 0.5, "formation_energy_eV_per_atom": -0.3, "structure_is_from": "the Materials Project"}, {"formula": "C", "share_of_atoms": 0.3}, {"formula": "C3H6N6", "space_group": "P2_1/c", "share_of_atoms": 0.167, "formation_energy_eV_per_atom": -0.23}, {"formula": "N2", "space_group": "P4_2/mnm", "share_of_atoms": 0.033, "formation_energy_eV_per_atom": -0.047, "structure_is_from": "the Materials Project"}], "energy_above_that_mixture_meV_per_atom": 154}, "measured": ["Measured at 100 K: a = 4.193 Å, b = 14.535 Å, c = 9.786 Å and β = 99.77° (Jarzembska et al., Crystal Growth & Design, 2012; COD 4506052). The relaxed volume is 1.6% smaller. In the measured cell, the relaxed fractional coordinates put every atom within 0.08 Å of its measured place.", "Measured: volume 12.24 Å³/atom (100 K, diffraction)."], "structure": {"cell": {"a": 4.195, "b": 14.577, "c": 9.637, "beta": 100.91}, "sites": [["C", "4e", 0.005, 0.1222, 0.3371], ["C", "4e", 0.0635, 0.1944, 0.2461], ["C", "4e", 0.2193, 0.1752, 0.1383], ["C", "4e", 0.2665, 0.0164, 0.1981], ["H", "4e", 0.0157, 0.7367, 0.7367], ["H", "4e", 0.0843, 0.5165, 0.873], ["H", "4e", 0.2732, 0.2267, 0.065], ["H", "4e", 0.4255, 0.077, 0.0299], ["N", "4e", 0.1075, 0.0366, 0.3044], ["N", "4e", 0.3183, 0.0887, 0.1165], ["S", "4e", 0.1776, 0.6358, 0.0244], ["S", "4e", 0.3886, 0.5904, 0.6706]], "relaxed_in": "r²SCAN+rVV10", "before_relaxation": {"source": "a measured one from the Crystallography Open Database", "space_group": "P2_1/c", "cell": {"a": 4.193, "b": 14.535, "c": 9.786, "beta": 99.77}, "sites": [["C", "4e", 0.0039, 0.1225, 0.3382], ["C", "4e", 0.0621, 0.1952, 0.2488], ["C", "4e", 0.2167, 0.1761, 0.1409], ["C", "4e", 0.266, 0.0174, 0.1989], ["H", "4e", 0.015, 0.7359, 0.731], ["H", "4e", 0.087, 0.5155, 0.8746], ["H", "4e", 0.27, 0.2294, 0.0708], ["H", "4e", 0.433, 0.078, 0.0348], ["N", "4e", 0.1088, 0.0369, 0.306], ["N", "4e", 0.3164, 0.0893, 0.1177], ["S", "4e", 0.1821, 0.636, 0.0251], ["S", "4e", 0.388, 0.5896, 0.6709]]}}, "notes_on_the_results": {"notes": ["DFT reaches this structure both by itself and after a learned potential has taken the relaxation's first steps. No distortion of lower symmetry was looked for, except any that an order of spins or orbitals brings, so the crystal may be unstable against one.", "The strongest bonds, judged by their lengths, form separate C₄H₄N₂S₂ groups, and the shortest contact between those is H–S at 2.22 Å. Between atoms other than H it is N–S at 3.23 Å.", "The relaxed crystal is itself among the listed phases, and the Materials Project or the COD lists a sample in its space group.", "No moments survive from a start with parallel spins.", "The band gap is indirect, from the zone-boundary point k = (0.5, 0.5, −0.5) to Γ. The least direct gap lies at a point near k = (0, 0.33, 0). Here k is in the reciprocal axes of the conventional cell."]}, "run_times": {"relaxation_and_ground_state": ["The learned potential PET-MAD, first guess at the structure, which DFT may not use (48 atoms): 25 s on 4 vCPUs (AMD EPYC).", "r²SCAN+rVV10 single point, 2 runs (48 atoms, 16 k-points, spin-polarised): 19 to 30 s each on 16 vCPUs (Intel Xeon).", "r²SCAN+rVV10 relaxation, 4 runs (48 atoms): from 18 s (12 k-points, 5 steps) to 72 s (16 k-points, 13 steps) on 16 vCPUs (Intel Xeon), summing to 2.2 min.", "r²SCAN+rVV10 single point with band energies, 3 runs (48 atoms, 16 k-points): from 17 s (bands at 20 k-points) to 28 s (bands at 56 k-points) on 16 vCPUs (Intel Xeon), summing to 68 s.", "Together these used 69 vCPU-minutes."]}}